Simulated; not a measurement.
{"series": "A molecule breaks one of a surface atom's bonds (the etchant: X₂; the proton's relay: none; the surface: Ge(110), with one H on each top Ge atom; the site: 1; the bond: to *Ge (a back bond); the atom's end groups: X₂; the atom's bonds to the solid: 2; the earlier steps: 1 × HX)", "what_changes": "the halogen X", "about": "These values are gathered from the members' own records, and the series may have further members that aren't given here. A pair of members is compared in the methods that have both. The methods disagree on it if two put it in opposite orders, each by more than any stated margin, and it's otherwise too close to tell if one is within that margin. Signs are counted likewise. A percentage is null where the mean size is within the margin. Agreement between methods doesn't show that they're right.", "quantities": [{"quantity": "the reaction energy, in eV", "methods_and_checks": [{"for": ["Cl", "Br"], "about": "Plane-wave PAW DFT on slabs in the DFT code, with no zero-point terms. A learned potential proposed the structures, r²SCAN+rVV10 converged them, and any other method is a single point on those. Where 17 saddles from the same search were set against experiments, mostly for small molecules on silicon and metals, r²SCAN+rVV10's energy from the gas was off by 0.38 eV on average (70% of their mean size), and too low in 16. Against seven measured activation energies of eliminations from silanes, halodisilanes and germanes in the gas, r²SCAN+rVV10 with zero-point terms was off by 0.18 eV on average (8%), and missed our mark on the changes between like reactions (0.28 eV off, or about 100% of their mean size). On those molecules ωB97M-V (7%) and CCSD(T) (5%) met our marks. The highest step of one atom's removal didn't predict the measured activation energies of eight whole etches of Si and SiO₂, and missed our mark. Three of those, all by halogens or their atoms, had a stage for which no path to a stable product was found, and the other five were off by 0.8 eV on average (about 80%). RPBE has no dispersion term, so can put a state that dispersion binds, as it does a large adsorbed molecule, far too high. The methods' agreement is therefore also counted without it."}, {"for": ["I"], "about": "Plane-wave PAW DFT on slabs in the DFT code, with no zero-point terms. A learned potential proposed the structures, r²SCAN+rVV10 converged them, and any other method is a single point on those. Where 17 saddles from the same search were set against experiments, mostly for small molecules on silicon and metals, r²SCAN+rVV10's energy from the gas was off by 0.38 eV on average (70% of their mean size), and too low in 16. Against seven measured activation energies of eliminations from silanes, halodisilanes and germanes in the gas, r²SCAN+rVV10 with zero-point terms was off by 0.18 eV on average (8%), and missed our mark on the changes between like reactions (0.28 eV off, or about 100% of their mean size). On those molecules ωB97M-V (7%) and CCSD(T) (5%) met our marks. The highest step of one atom's removal didn't predict the measured activation energies of eight whole etches of Si and SiO₂, and missed our mark. Three of those, all by halogens or their atoms, had a stage for which no path to a stable product was found, and the other five were off by 0.8 eV on average (about 80%). RPBE has no dispersion term, so can put a state that dispersion binds, as it does a large adsorbed molecule, far too high. The methods' agreement is therefore also counted without it. A value “on a cluster” is a hybrid's on the slab, corrected to the named method on a cluster that is cut from it, and so isn't independent of that hybrid's."}], "members": [{"member": "Cl", "note": "Its own record lists a doubt. A search for the etchant's first reaction there has a record of its own. Earlier steps pressed their atoms into a tight place, and the value includes the relief of any strain there.", "r²SCAN+rVV10": -3.54, "HSE06-D3(BJ)": -3.38, "rev-vdW-DF2": -3.28, "RPBE": -3.12, "ωB97M-V": -3.61}, {"member": "Br", "note": "Its own record lists a doubt. A search for the etchant's first reaction there has a record of its own. Earlier steps pressed their atoms into a tight place, and the value includes the relief of any strain there.", "r²SCAN+rVV10": -3.01, "HSE06-D3(BJ)": -2.94, "rev-vdW-DF2": -2.76, "RPBE": -2.44, "ωB97M-V": -3.12}, {"member": "I", "note": "Its own record lists a doubt. Earlier steps pressed their atoms into a tight place, and the value includes the relief of any strain there.", "r²SCAN+rVV10": -2.29, "HSE06-D3(BJ)": -2.39, "rev-vdW-DF2": -2.06, "RPBE": -1.49, "ωB97M-V on a cluster": -2.44}], "agreement": {"margin": 0.03, "all methods but RPBE and ωB97M-V on a cluster": {"on_each_member's_sign": {"agree": 3, "disagree": 0}, "on_each_pair's_order": {"agree": 3, "disagree": 0}}, "all methods": {"on_each_member's_sign": {"agree": 3, "disagree": 0}, "on_each_pair's_order": {"agree": 3, "disagree": 0}}, "HSE06-D3(BJ) against r²SCAN+rVV10": {"on_each_member's_sign": {"agree": 3, "disagree": 0}, "on_each_pair's_order": {"agree": 3, "disagree": 0}, "mean_difference": 0.0433, "mean_absolute_difference_as_percent_of_the_mean_size": 3.7, "mean_absolute_difference_in_changes_between_members_as_percent_of_their_mean_size": 20.8}, "rev-vdW-DF2 against r²SCAN+rVV10": {"on_each_member's_sign": {"agree": 3, "disagree": 0}, "on_each_pair's_order": {"agree": 3, "disagree": 0}, "mean_difference": 0.247, "mean_absolute_difference_as_percent_of_the_mean_size": 8.4, "mean_absolute_difference_in_changes_between_members_as_percent_of_their_mean_size": 2.4}, "ωB97M-V against r²SCAN+rVV10": {"on_each_member's_sign": {"agree": 2, "disagree": 0}, "on_each_pair's_order": {"agree": 1, "disagree": 0}, "mean_difference": -0.09, "mean_absolute_difference_as_percent_of_the_mean_size": 2.7, "mean_absolute_difference_in_changes_between_members_as_percent_of_their_mean_size": 7.5}, "RPBE against r²SCAN+rVV10": {"on_each_member's_sign": {"agree": 3, "disagree": 0}, "on_each_pair's_order": {"agree": 3, "disagree": 0}, "mean_difference": 0.597, "mean_absolute_difference_as_percent_of_the_mean_size": 20.2, "mean_absolute_difference_in_changes_between_members_as_percent_of_their_mean_size": 30.4}}}, {"quantity": "the adsorption energy, in eV", "methods_and_checks": [{"for": ["Br"], "about": "Plane-wave PAW DFT on slabs in the DFT code, with no zero-point terms. A learned potential proposed the structures, r²SCAN+rVV10 converged them, and any other method is a single point on those. Where 17 saddles from the same search were set against experiments, mostly for small molecules on silicon and metals, r²SCAN+rVV10's energy from the gas was off by 0.38 eV on average (70% of their mean size), and too low in 16. Against seven measured activation energies of eliminations from silanes, halodisilanes and germanes in the gas, r²SCAN+rVV10 with zero-point terms was off by 0.18 eV on average (8%), and missed our mark on the changes between like reactions (0.28 eV off, or about 100% of their mean size). On those molecules ωB97M-V (7%) and CCSD(T) (5%) met our marks. The highest step of one atom's removal didn't predict the measured activation energies of eight whole etches of Si and SiO₂, and missed our mark. Three of those, all by halogens or their atoms, had a stage for which no path to a stable product was found, and the other five were off by 0.8 eV on average (about 80%). RPBE has no dispersion term, so can put a state that dispersion binds, as it does a large adsorbed molecule, far too high. The methods' agreement is therefore also counted without it."}, {"for": ["I"], "about": "Plane-wave PAW DFT on slabs in the DFT code, with no zero-point terms. A learned potential proposed the structures, r²SCAN+rVV10 converged them, and any other method is a single point on those. Where 17 saddles from the same search were set against experiments, mostly for small molecules on silicon and metals, r²SCAN+rVV10's energy from the gas was off by 0.38 eV on average (70% of their mean size), and too low in 16. Against seven measured activation energies of eliminations from silanes, halodisilanes and germanes in the gas, r²SCAN+rVV10 with zero-point terms was off by 0.18 eV on average (8%), and missed our mark on the changes between like reactions (0.28 eV off, or about 100% of their mean size). On those molecules ωB97M-V (7%) and CCSD(T) (5%) met our marks. The highest step of one atom's removal didn't predict the measured activation energies of eight whole etches of Si and SiO₂, and missed our mark. Three of those, all by halogens or their atoms, had a stage for which no path to a stable product was found, and the other five were off by 0.8 eV on average (about 80%). RPBE has no dispersion term, so can put a state that dispersion binds, as it does a large adsorbed molecule, far too high. The methods' agreement is therefore also counted without it. A value “on a cluster” is a hybrid's on the slab, corrected to the named method on a cluster that is cut from it, and so isn't independent of that hybrid's."}], "members": [{"member": "Br", "note": "Its own record lists a doubt. A search for the etchant's first reaction there has a record of its own. Earlier steps pressed their atoms into a tight place, and the value includes the relief of any strain there.", "r²SCAN+rVV10": -0.49, "HSE06-D3(BJ)": -0.49, "rev-vdW-DF2": -0.5, "RPBE": 0.0, "ωB97M-V": -0.33}, {"member": "I", "note": "Its own record lists a doubt. Earlier steps pressed their atoms into a tight place, and the value includes the relief of any strain there.", "r²SCAN+rVV10": -0.66, "HSE06-D3(BJ)": -0.77, "rev-vdW-DF2": -0.65, "RPBE": -0.05, "ωB97M-V on a cluster": -0.57}], "agreement": {"margin": 0.03, "all methods but RPBE and ωB97M-V on a cluster": {"on_each_member's_sign": {"agree": 2, "disagree": 0}, "on_each_pair's_order": {"agree": 1, "disagree": 0}}, "all methods": {"on_each_member's_sign": {"agree": 1, "disagree": 0, "too_close_to_tell": 1}, "on_each_pair's_order": {"agree": 1, "disagree": 0}}, "HSE06-D3(BJ) against r²SCAN+rVV10": {"on_each_member's_sign": {"agree": 2, "disagree": 0}, "on_each_pair's_order": {"agree": 1, "disagree": 0}, "mean_difference": -0.055, "mean_absolute_difference_as_percent_of_the_mean_size": 9.6, "mean_absolute_difference_in_changes_between_members_as_percent_of_their_mean_size": 64.7}, "rev-vdW-DF2 against r²SCAN+rVV10": {"on_each_member's_sign": {"agree": 2, "disagree": 0}, "on_each_pair's_order": {"agree": 1, "disagree": 0}, "mean_difference": 0.0, "mean_absolute_difference_as_percent_of_the_mean_size": 1.7, "mean_absolute_difference_in_changes_between_members_as_percent_of_their_mean_size": 11.8}, "RPBE against r²SCAN+rVV10": {"on_each_member's_sign": {"agree": 1, "disagree": 0, "too_close_to_tell": 1}, "on_each_pair's_order": {"agree": 1, "disagree": 0}, "mean_difference": 0.55, "mean_absolute_difference_as_percent_of_the_mean_size": 95.7, "mean_absolute_difference_in_changes_between_members_as_percent_of_their_mean_size": 70.6}}}]}